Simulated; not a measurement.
{"formula": "CsRb2KAu4", "space_group": "R-3m", "property": "orbital make-up of the electronic states", "method": {"name": "r²SCAN, with Löwdin's projections of the states", "program": "our DFT code", "known_error": "In our tests on 61 crystals, our DFT code and VASP agreed within 0.05 eV on a centre and 1 point on a share nine times in ten, but another choice of orbitals often changes a share by 10 to 60% of itself, and typically moves a centre by 0.1 eV, or by 0.3 for an early metal's d and 0.7 for a metal's p."}, "notes": ["Our DFT code projects the states on free atoms' orbitals, made orthogonal by Löwdin's method, and our own script averages over energy, so counts and shares are approximate.", "A shell's centre is the mean energy of the middle 80% of its filled states, over all its element's atoms, and its marks are the means around their 10% and 90% points. Its count includes its share of the bonds, so a formally empty shell has one too.", "Energies are from the valence-band top, and states are counted down to −12 eV, or −17 for Cs 5p, Rb 4p and K 3p. A shell may have gaps between its marks, so its centre is a mean and needn't be a level. Weight in a distant band can pull a mark far out, and the centre too.", "The shares of the highest filled and the lowest empty state are means over any states that are degenerate with them. Those within 0.3 eV can differ, since a flatter band nearby can outweigh that state.", "The empty d shell of Cs isn't projected on, so the other atoms' shares take in part of that weight.", "These states are calculated without spin–orbit coupling, which would split Au 5d, Cs 5p and Rb 4p.", "The remaining notes are on the crystal's structure and ground state.", "In an intermetallic compound, boride, carbide or silicide of a transition metal, the gap in r²SCAN can be too wide as well as too narrow."], "caution": "Some of these results are doubtful; see the notes after them.", "structure": {"cell": {"a": 5.797, "c": 28.512}, "sites": [["Cs", "3a", 0, 0, 0], ["Rb", "6c", 0, 0, 0.2495], ["K", "3b", 0, 0, 0.5], ["Au", "6c", 0, 0, 0.1286], ["Au", "6c", 0, 0, 0.38]], "relaxed_in": "r²SCAN", "starting_structure": "a calculated one from the Alexandria database"}, "values": {"filled_shells": {"Cs 5p": {"electrons_per_atom": 6.0, "centre_eV": -9.11, "lower_mark_eV": -9.2, "upper_mark_eV": -8.9}, "Rb 4p": {"electrons_per_atom": 6.0, "centre_eV": -11.66, "lower_mark_eV": -11.7, "upper_mark_eV": -11.6}, "K 3p": {"electrons_per_atom": 6.0, "centre_eV": -14.4, "lower_mark_eV": -14.4, "upper_mark_eV": -14.4}, "Au 5d": {"electrons_per_atom": 9.9, "centre_eV": -2.8, "lower_mark_eV": -3.0, "upper_mark_eV": -2.5}}, "shares_within_0.3_eV_of_the_valence_band_top_percent": {"the rest": 100}, "shares_within_0.3_eV_of_the_conduction_band_bottom_percent": {"Au 5d": 1, "the rest": 99}, "shares_of_the_highest_filled_state_percent": {"the rest": 100}, "shares_of_the_lowest_empty_state_percent": {"the rest": 100}}, "ground_state": {"method": "r²SCAN", "program": "our DFT code", "energy_above_hull_meV_per_atom": 30, "magnetic_order": "none"}, "notes_on_the_results": {"notes": ["The highest energy at which Cs 5p holds most of the states is −9.08 eV, and the next band begins 5.20 eV above that. The highest energy at which Rb 4p holds most of the states is −11.63 eV, and the next band begins 2.45 eV above that. The highest energy at which K 3p holds most of the states is −14.38 eV, and the next band begins 2.65 eV above that.", "The rest of the states lies in shells that aren't named, such as most elements' outer s, or in no orbital, as between the atoms. At the valence-band top and conduction-band bottom it is so large that the named shells are a poor description. Most metals' empty p shells aren't projected on, so their neighbours' counts and shares take in part of that weight."]}, "run_times": {"this_property": ["Our DFT code, r²SCAN single point with density of states (8 atoms, 6×6×6 k-mesh, 11×11×11 k-mesh for the density of states): 25 s on 16 vCPUs (Intel Xeon)."]}}